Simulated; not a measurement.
{"formula": "Y2Fe2RhIr2B4", "space_group": "Fmmm", "property": "Mössbauer parameters", "of": {"nucleus": "193Ir"}, "method": {"name": "r²SCAN", "program": "dft", "known_error": "These runs use the DFT code's usual PAW data, as the ground state did."}, "notes": ["The hyperfine field rests on the calculated magnetic order, leaves out its orbital and dipolar parts, which can be as large, and isn't given as a value. It has hardly been tested at this nucleus, and may be several times off.", "Spin–orbit coupling is left out, which can move the gradients at and beside Ir. In our tests it moved some heavy elements' by next to nothing, and Bi's in Bi₂Se₃ by over half.", "The gradients are those of the magnetic state, whose order, uneven filling of the orbitals or slight distortion can give a site a gradient or an asymmetry that the structure's symmetry forbids.", "Where the asymmetry is near 1, the signs and Vzz's axis say little.", "The remaining notes are on the crystal's structure and ground state.", "r²SCAN puts the magnetic metals Cr, Fe and Co too low in energy beside many of their compounds, so one that has been made can seem unstable, most of all where that element is among its competing phases.", "r²SCAN can give a metal moments that are too large, or that the real one lacks, and can choose the wrong order."], "caution": "The crystal's structure or ground state is in some doubt; see the notes after the results.", "values": {"sites": {"Ir": {"isomer_shift_mm_per_s": 1.15, "quadrupole_splitting_mm_per_s": 4.15, "Vzz_1e21_V_per_m2": 24.0, "asymmetry": 0.88, "Vzz_axis": "along b", "contact_hyperfine_field_T": null}}}, "structure": {"cell": {"a": 5.334, "b": 9.79, "c": 11.299}, "sites": [["Y", "8i", 0, 0, 0.3566], ["Fe", "8e", 0.25, 0.25, 0], ["Rh", "4a", 0, 0, 0], ["Ir", "8f", 0.25, 0.25, 0.25], ["B", "16m", 0, 0.1617, 0.1273]], "relaxed_in": "r²SCAN", "starting_structure": "a calculated one from the Open Quantum Materials Database"}, "ground_state": {"method": "r²SCAN", "program": "dft", "energy_above_hull_meV_per_atom": 65, "magnetic_order": "antiferromagnetic", "kind_of_order_is_decided_in_this_method": false}, "notes_on_the_results": {"notes": ["The parameters are for atoms at rest. Velocities are for the γ ray of 73 keV. The splitting has the sign of eQVzz, for the ground level's tabulated quadrupole moment Q of +751 mb (Stone, IAEA, INDC(NDS)-0833, 2021).", "At Ir the calculation gives a contact hyperfine field of size 23.8 T.", "By Löwdin's projections in the DFT code, Ir's d orbitals hold 7.85 electrons, and dxy + dx²−y² − (dxz + dyz)/2 − dz² is −0.26, with z along the axis of Vzz. These counts move charge from anions to cations, so they compare only between sites with like neighbours, and to about 0.03 electron. A positive imbalance makes Vzz more positive, but uneven p orbitals, which aren't counted, often outweigh it.", "The isomer shift is against Ir metal, from the density at the nucleus by a straight line that is fitted to the measured shifts of 7 sites. So few sites make the known error itself unsure, and five of them are complex ions, which we calculated in salts of our own choice.", "The remaining notes are on the crystal's structure and ground state.", "The magnetic order is undecided, since the lowest states are too close to rank with confidence."]}, "run_times": {"this_property": ["r²SCAN single point with electric field gradients (22 atoms, 800 k-points, spin-polarised): 2.5 min on 16 vCPUs (Intel Xeon).", "r²SCAN single point with electric field gradients on a coarser k-mesh as a check (22 atoms, 375 k-points, spin-polarised): 2.2 min on 16 vCPUs (Intel Xeon).", "r²SCAN single point (22 atoms, 384 k-points, spin-polarised): 76 s on 16 vCPUs (Intel Xeon).", "Together these used 95 vCPU-minutes."]}}